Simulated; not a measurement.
{"formula": "Zn2GaPN4", "space_group": "I-4", "property": "point defect", "of": {"defect": "Zn on Ga's site"}, "method": {"name": "r²SCAN supercell at one k-point, searched from several starting structures in PBEsol, corrected for its size, and set against HSE06's band edges", "program": "VASP 6.6.1, with our DFT code for the band edges and the permittivity, and pydefect 0.10.1 for the correction", "known_error": "This sort of defect wasn't checked systematically, but donors' levels deeper than 0.1 eV were 0.4 eV from measured ones on average, and anion vacancies' 0.6 eV; formation energies were 0.5 eV off for Schottky and Frenkel pairs, nearly all in halides, and a like calculation of neutral oxygen vacancies was 0.8 eV off."}, "notes": ["Charges from +3 to −1 were calculated, in a supercell of 80 atoms whose images lie 9.6 Å apart. There, at one mean-value k-point, away from Γ, VASP relaxed 14 defect structures with PBEsol, and then, with r²SCAN, the best at each charge that the defect held. A relaxation stops, often at its first step in the second functional, once it is predicted to gain under 4 meV more in the first or 8 meV in the second, and that gain is counted. One that runs out of steps may have up to 50 meV left. The size correction (after Kumagai and Oba) uses a static permittivity of 9.9 to 10.0 by axis.", "The remaining notes are on the crystal's structure and ground state.", "The gap in r²SCAN is typically 20 to 30% too narrow, by our tests."], "caution": "Some of these results are doubtful; see the notes after them.", "structure": {"cell": {"a": 4.471, "c": 8.479}, "sites": [["Zn", "2a", 0, 0, 0], ["Zn", "2c", 0, 0.5, 0.25], ["Ga", "2b", 0, 0, 0.5], ["P", "2d", 0, 0.5, 0.75], ["N", "8g", 0.2047, 0.7216, 0.6363]], "relaxed_in": "r²SCAN", "starting_structure": "a calculated one from the Alexandria database"}, "values": {"host_band_gap_eV": 3.88, "stable_charges": [0, -1], "further_charges_may_be_stable": true, "transition_levels": [{"charges": "0/-1", "above_valence_band_eV": null, "below_conduction_band_eV": null}], "formation_energy_with_fermi_level_at_valence_band_top_eV": {"0": null, "-1": 2.86}, "formation_energy_with_fermi_level_in_mid_gap_eV": 0.92, "growth_for_these_energies": {"chemical_potentials_from_elements_at_0_K_eV": {"Zn": 0.0, "Ga": -0.39}, "in_equilibrium_with": ["elemental Zn", "solid GaN from the Materials Project", "solid Zn₃P₂ from the Materials Project"]}}, "ground_state": {"method": "r²SCAN", "program": "our DFT code", "energy_above_hull_meV_per_atom": 12, "magnetic_order": "none"}, "notes_on_the_results": {"notes": ["Aligned by the mean electrostatic potential, HSE06's valence-band top lies 0.68 eV below r²SCAN's, and its conduction-band bottom 0.31 eV above r²SCAN's, whose gap is 2.89 eV with the supercell's settings. Unless it is said below, a deep level stays put while those edges move, so its depth changes by that edge's shift.", "The level (0/−1) isn't settled: at a charge of 0, the search for a trapped hole found only one that has at most a quarter of its orbital on any one atom, and whose depth this method can't give. Such a carrier can still be a small polaron that one atom shares with its neighbours. By r²SCAN or r²SCAN+rVV10, with the self-interaction taken out, most that we examined had over two thirds of their orbital on seven atoms. It isn't known whether the defect can turn positive.", "At a charge of −1, it has 4 N at 2.00 Å, where Ga had 4 N at 1.93 Å.", "By these energies the crystal can't form from N₂ at 1000 K and 1 bar (−1.03 eV for N), so the growth that needs the least of that gas is taken, whether or not it is the best.", "These further numbers aren't settled. A state at a charge of 0 isn't counted, since a carrier might trap itself more deeply. If it is counted, then by r²SCAN's own states, at +3, +2, +1, 0 and −1, (0/−1) lies 0.16 eV above the valence-band top. A carrier in a wide orbital is counted from its band edge there, and moves with it from r²SCAN to HSE06. The energy of a hole in a wide orbital depends on the cell. At its one k-point, the perfect crystal's highest filled level lies 0.25 eV below the valence-band top. At a charge of 0 the search for a trapped hole found one that is bound by 0.60 eV, but only 20% of it lies on its leading atom. The distortion that traps the hole costs 0.36 eV, so that its light would peak at 2.92 eV.", "These numbers aren't settled, and are only for information. With the Fermi level at the valence-band top, the formation energy came out at 4.80 eV at a charge of +3, 3.97 eV at +2 and 2.72 eV or less at 0. A bound isn't a run's energy, but that of the next charge with a weakly bound carrier added.", "With the Fermi level at the valence-band top, the formation energy is 2.90 eV at a charge of +1. By these runs that charge is never stable, and in a larger cell the defect may not keep it.", "With the Fermi level less than 1.02 eV below the conduction-band bottom its energy is below zero, so it would form until it had pushed the Fermi level back.", "Only the nearest neighbours are listed, so longer bonds may be left out. HSE06 often makes so wide a gap too narrow, by a few tenths of an eV or, in the widest, by over 2 eV, so levels may lie further from one edge or both than is given, and one just inside the true gap may be missed. The edges' error also passes into the formation energies of charged states, and of those with a shallow or localised carrier.", "The remaining notes are on the crystal's structure and ground state.", "The crystal lies 12 meV per atom above another structure of this formula, one from our own calculations in space group Pc."]}, "run_times": {"this_property": ["Our DFT code, r²SCAN single point (8 atoms, 5×5×5 k-mesh): 6 s on 4 vCPUs (AMD EPYC).", "Our DFT code, HSE06 single point with band energies (8 atoms, 5×5×5 k-mesh, bands at 3 k-points): 32 s on 16 vCPUs (AMD EPYC).", "Our DFT code, r²SCAN single point with band energies (8 atoms, 245 k-points, bands at 4 k-points): 9 s on 4 vCPUs (AMD EPYC).", "Our DFT code, r²SCAN DFPT Γ-point phonons, permittivity and Born charges with their ground state (8 atoms, 5×5×5 k-mesh, further k-points of its own for the field's response): 9 s on 16 vCPUs (AMD EPYC).", "pydefect, finite-size charge corrections, 22 runs: 2 to 3 s each on 4 vCPUs (AMD EPYC), summing to 60 s.", "Its runs, timed or not, include those on the perfect crystal, and any on an element, but not those behind its hull of competing phases."]}}